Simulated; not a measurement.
{"fragment": "cyclo[CH2CH2CHCHCH]", "formula": "C5H7", "face": "C54-TiSi₂(111)", "about": "Part of a network of reactions for the thermal atomic layer deposition of TiSi2 on itself. The slab was cut from the crystal at rev-vdW-DF2's lattice (a = 4.805, b = 8.267, c = 8.541 Å), and is 6.9 Å thick, with its lowest 42% of atoms held and Si outermost. In rev-vdW-DF2 it had the lowest surface energy of 26 endings of 9 low-index faces that aren't polar, each in its smallest cell, at chemical potentials midway between those of the film's equilibria with its two neighbouring solids. In rev-vdW-DF2's tests of this slab with Cl, CO and an adatom, a finer k-mesh than the energies' moved an energy of adsorption by up to 0.01 eV (1.1%), a wider cell (where the site was the same) by 0.006 eV (0.5%), and more held layers by 0.04 eV (3.5%), where the percentages are of those energies' mean size. The film is taken to be this form of the crystal, though it may grow in another, or be amorphous.", "method": "Plane-wave PAW DFT. rev-vdW-DF2 made the structures and vibrations, from starts that learned potentials proposed, and r²SCAN+rVV10, optB88-vdW and RPBE are single points on those structures. optB88-vdW is close kin to rev-vdW-DF2, so their agreement shows little, and RPBE has no dispersion, so it binds large fragments too weakly. A star marks what is adsorbed. Each fragment is alone in its cell on a clean face, where a film that grows is crowded and rough. Energies are electronic, with no zero-point energy unless they say so. The slab is Ti24Si48, with its lowest 30 atoms held, in a cell of 1.36 nm² by 25 Å, with a dipole correction. Its k-mesh is 2×2 shifted for structures and 3×3 for energies, which are extrapolated from a Gaussian smearing of 0.2 eV. Each energy had a search for lower electronic states. rev-vdW-DF2's also tested for a magnet, and the other methods have spin only where it found one. Free molecules and solids were relaxed in rev-vdW-DF2 too, in cells and meshes of their own, and each method has one cutoff for them and the slab. Atoms count as bonded within 1.22 times the sum of their covalent radii plus 0.1 Å, and hollows of different stacking aren't told apart. Wavenumbers are with the slab held still, so by the reduced mass the stretch of a bond to one of its atoms is too low, by up to about half where that atom is much the lighter.", "search": "The learned potential PET-MAD relaxed 112 starts, which were made by docking it at random sites. It then tried 96 changes to the lowest. Another learned potential relaxed 144 more starts. DFT relaxed 5 of the proposed structures.", "known_errors": ["Against 9 binding energies of H, O and small molecules on Ru, Rh and Ir, derived from measurements, the mean absolute error was 0.33 eV (29% of the mean size) in rev-vdW-DF2, 0.49 (43%) in r²SCAN+rVV10, 0.33 (29%) in optB88-vdW and 0.29 (25%) in RPBE. In rev-vdW-DF2, all of them were too strong. RPBE's error is mostly that of NH₃ and two alkanes, which it binds too weakly or not at all. In rev-vdW-DF2, 7 differences between them of over 0.2 eV (0.61 on average) were 25% off, and 100% had the right sign. So rev-vdW-DF2 missed our pass mark (0.2 eV and 25%, with differences under 50% off and 85% right in sign). Trends between faces are barely tested. No measured case had a halogen, a precursor or a large ligand, or was on Mo or a compound.", "A random 75 early fragments were searched again, about three times as hard and from another seed. In rev-vdW-DF2 that found a state over 0.1 eV lower (3% of a mean formation energy) in 6 of them, by at most 0.8 eV. The larger ones among them had had about 50 to 65 starts on PET-MAD, where later ones have 112."], "formation_energy_eV": {"reaction": "5 CH4(g) → cyclo[CH2CH2CHCHCH]* + 6.5 H2(g)", "rev-vdW-DF2": 4.69, "r²SCAN+rVV10": 5.31, "optB88-vdW": 4.65, "RPBE": 6.14, "range": "1.49 eV, 29% of their mean size (0.66 eV without RPBE)", "signs": "agree"}, "in_rev-vdW-DF2": {"bonded": "C to 1 Si", "bonds_to_the_slab_Å": {"C3–Si(s)": [1.94]}, "own_bonds_Å": {"C1–C3": 1.5, "C3–C5": 1.55, "C5–C8": 1.55, "C1–C11": 1.36, "C8–C11": 1.51}, "bader_charge_e": -0.61, "bader_charges_e": {"C1": -0.13, "C3": -0.58, "C5": 0.04, "C8": 0.03, "C11": -0.09}, "work_function_eV": {"clean": 4.68, "with_it": 4.26}, "largest_move_of_a_slab_atom_Å": 0.3, "poses_and_their_eV_above_it_on_the_structures_mesh": [["C to 1 Si", 0.0], ["C to 1 Si", 0.04], ["C to 1 Si", 0.05]], "structure_Å": "C1 0.00 0.00 1.92; H2 -0.43 0.99 1.77; C3 -0.83 -1.24 2.03; H4 -1.80 -1.11 2.54; C5 0.11 -2.27 2.70; H6 0.01 -3.28 2.28; H7 -0.14 -2.33 3.77; C8 1.54 -1.70 2.51; H9 2.12 -2.28 1.76; H10 2.14 -1.74 3.44; C11 1.32 -0.27 2.08; H12 2.12 0.47 2.05; Si(s) -1.16 -1.57 0.15"}, "run_times": ["a search for a fragment's poses with the learned potential PET-MAD (84 atoms): 616 s on 16 vCPUs (Intel Xeon).", "relaxations with a learned potential, and not DFT (84 atoms): 24 s on one shared H100.", "rev-vdW-DF2 relaxation of a slab, 6 runs (72 to 84 atoms): 25 to 411 s each on 16 vCPUs (AMD EPYC).", "rev-vdW-DF2 single point on a slab, with a search for lower electronic states, 3 runs (72 to 84 atoms): 14 to 418 s each on 16 vCPUs (AMD EPYC, Intel Xeon).", "r²SCAN+rVV10 single point on a slab, with a search for lower electronic states, 2 runs (72 to 84 atoms): 85 to 191 s each on 16 vCPUs (AMD EPYC).", "optB88-vdW single point on a slab, with a search for lower electronic states, 2 runs (72 to 84 atoms): 27 to 66 s each on 16 vCPUs (AMD EPYC).", "RPBE single point on a slab, with a search for lower electronic states, 2 runs (72 to 84 atoms): 19 to 44 s each on 16 vCPUs (AMD EPYC).", "rev-vdW-DF2 force constants of an adsorbate by finite differences in the DFT code, 2 runs (84 atoms): 426 to 668 s each on 16 vCPUs (AMD EPYC)."]}